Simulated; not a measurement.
{"what": "the Si 2p and O 1s XPS lines at a defect", "defect": "a vacancy of O", "place": "5.7 Å into the amorphous SiO₂ from interface 1, orthorhombic Hf₀.₅Zr₀.₅O₂(100) under amorphous SiO₂", "stack": "orthorhombic Hf₀.₅Zr₀.₅O₂(100) on amorphous SiO₂", "series": ["XPS lines: the O vacancy in a stack of orthorhombic Hf₀.₅Zr₀.₅O₂(100) on amorphous SiO₂, by its depth at interface 1, orthorhombic Hf₀.₅Zr₀.₅O₂(100) under amorphous SiO₂"], "model": "The clean cell has 261 atoms and is 11.3 × 11.3 Å in the plane. It repeats 13 Å of orthorhombic Hf₀.₅Zr₀.₅O₂ and 13 Å of amorphous SiO₂, with no vacuum. The periodic stack has 13 Å of orthorhombic Hf₀.₅Zr₀.₅O₂(100), at its own lattice, and 13 Å of amorphous SiO₂, with two abrupt interfaces and no hydrogen. The crystal's longest axis is normal to the interfaces, so it is polarised along them, and not across them. The glass was melted and quenched between the crystal's faces, with springs to keep the crystal whole, on the learned potential NEP89, and then annealed on the learned potential PET-MAD, while a restraint kept the layers from polarising along the normal. This one was chosen from 8 that r²SCAN relaxed, by their energies, gaps, built-in fields and odd coordinations. It was made with Hf, of which Zr then replaced half, in an ordered pattern. r²SCAN aged it by keeping whichever of 252 local disturbances lowered it, and relaxed its atoms and its period. It is one model of many possible local structures.", "method": "XPS binding energies by ΔSCF in VASP 6.6.1, with plane waves to 420 eV and PAW potentials, in the screened hybrid HSE06, the meta-GGA r²SCAN and the GGA PBEsol, each self-consistent. A binding energy is the total energy with one core electron taken from one atom, less the ground state's, with the atoms held. The valence electrons relax about the hole. The hole is spherical and has no spin, and the other core electrons are frozen, so there are no multiplets, spin–orbit splittings, satellites or widths. The structures were relaxed beforehand in our DFT code's HSE06. The runs have the one k-point (¼, ¼, ¼). The electron leaves the cell, and the hole's periodic images are removed by this study's own solution of Komsa and Pasquarello's model, with the layers' calculated optical permittivities. That leaves a lone hole at its nearest interface, with the thick layer on each side going on for ever, and with any layer of under 8.5 Å between them as it is. No layer has free carriers. The defect has the lowest form that a search found near its site, from starts that were built by rule or proposed by learned potentials. It's named as it was built, and its bonds show what it became. Only a few of the added and near atoms have a hole. Most near ones were picked for a bond to an added atom or for the largest change of their potential in our DFT code, so they aren't typical. Each charge has the spin that a search for lower electronic states found in our DFT code, and keeps it with the hole. Of the charges that stayed at the defect, those given are up to three that HSE06 has lowest as the Fermi level crosses the gap of orthorhombic Hf₀.₅Zr₀.₅O₂, with the one at its top, and the neutral one of a bare O vacancy. None under −4 was tried, and those over +4 only for some impurities and added protons. The defect's own images are removed by that model too, with static permittivities, and its cell is lined up with the clean stack at the far atoms. The PAW files are Hf_sv_GW, O, Si_GW and Zr_sv. VASP's warning from BRMIX comes once, as a charged cell's run starts from neutral atoms' densities, and is harmless there. Where mixing didn't settle, a run went on by direct minimisation, and any error from FEXCP is that first try's.", "known_errors": "Against measurements, this study's HSE06 values (r²SCAN's at metals) were off on average by 0.32 eV (28.4%) in 55 shifts of atoms at interfaces or defects (with the right sign in 50 of the 51 of 0.3 eV or more), 0.33 eV (12.1%) in 16 shifts between layers (with the right sign in 16 of the 16 of 0.3 eV or more) and 0.42 eV (42% of a typical shift of 1 eV) in 38 lines counted from another element's or from a metal's Fermi level. Our marks are 25% with nine right signs in ten for each of the first two groups, and 0.5 eV for the third. By those, the first misses. Without GeO₂'s values, whose miss led us to change Ge's PAW file, the first group was 0.29 eV (26.6%) off, and the first misses. 49 more measured values have no calculated one. A measured peak's assignment to a bonding is itself often inferred, and some were measured on another shell, as Ga's and Ge's 3d. Of the shifts in the first two groups, Si's 36 were 0.20 eV (10.8%) off; O's 12 were 0.50 eV (32.1%) off. As a test of the frozen core, HSE06's shifts between gas molecules were set against all-electron ΔSCF in PySCF: Si 2p was, on average over 5 shifts, 0.26 eV (12%) too large; O 1s was, on average over 15 shifts, 0.02 eV (1%) off. In r²SCAN, a cell of twice the area moved six shifts in three clean stacks by up to 0.04 eV (4% of a shift of 1 eV), and a 4 × 4 mesh of k-points by up to 0.01. A shift between two layers includes this model's interface dipole. Its error can only be judged from the band offsets, which have the functional's own error too. Over this study's defects the size checks average 0.02, 0.03 and 0.07 eV at charges 0, ±1 and ±2 (about 9, 3 and 6% of the initial-state changes), though far-reaching forms have none. At ±3 and ±4, where few have one, the correction for the defect's images averages 0.4 eV (25%). No higher charge has one, so those are the least sure. ", "notes": ["With the defect in charge +2, 5 bonds beyond the defect's own atoms have formed or broken, so the changes include a rearrangement of the stack."], "conventions": "A shift is positive where the binding energy is higher, and counts from a layer's mean line in the clean stack: Si 2p from that of the amorphous SiO₂ and O 1s from that of the orthorhombic Hf₀.₅Zr₀.₅O₂. A mean line is that of the layer's regular inner atoms, with their mean initial state and the mean screening of up to three of them. A shift's initial-state part is that of the core's Kohn–Sham level in the ground state, and its final-state part is the rest, which comes from how the hole is screened. Each binding energy is calculated as a difference from the same line in a gas, and put on an absolute scale by the measured Si 2p at 107.3 eV in SiH₄ (as given in Ozaki, arXiv:1607.05544, 2016) and O 1s at 539.9 eV in H₂O (as given in Huang, J. Chem. Theory Comput., 20, 7990, 2024). A shift uses no measured value. The valence edge of orthorhombic Hf₀.₅Zr₀.₅O₂ is its bulk's, at the layer's middle in the clean stack, in each functional's own bands, and a crystal's includes spin–orbit coupling. Its distance from this cell's last filled level is our DFT code's, with r²SCAN's for PBEsol. A measurement from the Fermi level is higher by that level's height over the edge. An IAO charge is an atom's charge in our DFT code's intrinsic atomic orbitals, in HSE06, without the hole. Atoms keep their numbers in the clean stack. A depth counts from the plane that divides two layers, which an interface's own atoms can lie on either side of. Interface 1 is orthorhombic Hf₀.₅Zr₀.₅O₂(100) under amorphous SiO₂. Interface 2 is orthorhombic Hf₀.₅Zr₀.₅O₂(100) over amorphous SiO₂. Added atoms follow the last. A change is an atom's binding energy with the defect, less its own in the clean stack. Places in Å count from the defect's centre, with z across the layers. In the model of the images the defect is three Gaussian charges of either sign, at that centre and 4 Å above and below it, which add up to its own and are fitted to the far atoms' levels. A size check is what a cell of twice the area, relaxed again, would add to a line's initial-state part, going by the potential at that atom in our DFT code's HSE06. The values don't include it.", "mean_lines_of_the_clean_stack": [{"line": "O 1s", "layer": "orthorhombic Hf₀.₅Zr₀.₅O₂", "inner_atoms": 46, "of_which_a_hole_counts_in_the_mean": 3, "shift_eV": "the zero", "O 1s binding energy from the valence edge of orthorhombic Hf₀.₅Zr₀.₅O₂, eV": {"HSE06": 527.29, "r²SCAN": 527.99, "PBEsol": 528.4}, "standard_deviation_of_their_initial_state_shifts_in_PBEsol_eV": 0.2, "slope_of_the_layer's_initial_state_shifts_along_z_in_PBEsol_eV_per_nm": 0.14, "part of the line that is screening by the other layers, in the continuum model, eV": 0.05}, {"line": "Si 2p", "layer": "amorphous SiO₂", "inner_atoms": 22, "of_which_a_hole_counts_in_the_mean": 3, "shift_eV": "the zero", "Si 2p binding energy from the valence edge of orthorhombic Hf₀.₅Zr₀.₅O₂, eV": {"HSE06": 100.08, "r²SCAN": 100.8, "PBEsol": 100.9}, "standard_deviation_of_their_initial_state_shifts_in_PBEsol_eV": 0.19, "slope_of_the_layer's_initial_state_shifts_along_z_in_PBEsol_eV_per_nm": -0.28, "part of the line that is screening by the other layers, in the continuum model, eV": -0.11}, {"line": "O 1s", "layer": "amorphous SiO₂", "inner_atoms": 40, "of_which_a_hole_counts_in_the_mean": 3, "shift_eV": {"HSE06": 1.84, "r²SCAN": 1.93, "PBEsol": 1.84}, "O 1s binding energy from the valence edge of orthorhombic Hf₀.₅Zr₀.₅O₂, eV": {"HSE06": 529.13, "r²SCAN": 529.92, "PBEsol": 530.24}, "standard_deviation_of_their_initial_state_shifts_in_PBEsol_eV": 0.16, "slope_of_the_layer's_initial_state_shifts_along_z_in_PBEsol_eV_per_nm": -0.28, "part of the line that is screening by the other layers, in the continuum model, eV": -0.11}], "the_same_atoms_in_the_clean_stack": [{"atom": "Si182", "place": "4.9 Å into the amorphous SiO₂ from interface 1", "bonds_angstrom": {"O211": 1.597, "O148": 1.605, "O210": 1.61, "O149": 1.624}, "iao_charge": 1.83, "Si 2p shift, eV": {"HSE06": -0.2, "r²SCAN": -0.21, "PBEsol": -0.2}, "parts_of_PBEsol's_shift_eV": {"initial_state": -0.19, "final_state": -0.01}}, {"atom": "Si185", "place": "5.2 Å into the amorphous SiO₂ from interface 1", "bonds_angstrom": {"O224": 1.592, "O209": 1.619, "O194": 1.629, "O149": 1.633}, "iao_charge": 1.84, "Si 2p shift, eV": {"HSE06": -0.08, "r²SCAN": -0.1, "PBEsol": -0.09}, "parts_of_PBEsol's_shift_eV": {"initial_state": -0.05, "final_state": -0.04}}, {"atom": "O209", "place": "4.3 Å into the amorphous SiO₂ from interface 1", "bonds_angstrom": {"Si162": 1.615, "Si185": 1.619}, "bond_angles_degrees": [120], "iao_charge": -0.91, "O 1s shift, eV": {"HSE06": 1.66, "r²SCAN": 1.72, "PBEsol": 1.64}, "parts_of_PBEsol's_shift_eV": {"initial_state": -0.06, "final_state": 1.7}}], "with_the_defect": [{"charge": "+2", "net_spin_moment_mu_B": 0, "Fermi levels at which our DFT code's HSE06 has it lowest of the charges that stayed at the defect, in eV over the valence edge of orthorhombic Hf₀.₅Zr₀.₅O₂ where that layer comes nearest, in a gap of 5.57 eV": [0.0, 3.0], "place": "5.7 Å into the amorphous SiO₂ from interface 1", "new_bonds_angstrom": {"Hf50–O137": 2.22, "Si154–O196": 1.61, "Si182–O209": 1.87, "Si185–O237": 1.61}, "broken_bonds_angstrom": {"Zr43–O196": 4.0, "Hf50–O196": 3.53, "Si154–O237": 3.1}, "atoms_with_a_hole": [{"atom": "Si182", "which": "1.6 Å from the defect's centre", "place": "4.6 Å into the amorphous SiO₂ from interface 1", "bonds_angstrom": {"O211": 1.557, "O148": 1.569, "O210": 1.622, "O209": 1.872}, "iao_charge": 1.86, "Si 2p shift, eV": {"HSE06": 2.02, "r²SCAN": 1.95, "PBEsol": 1.84}, "parts_of_PBEsol's_shift_eV": {"initial_state": 2.01, "final_state": -0.17}, "change_eV": {"HSE06": 2.21, "r²SCAN": 2.15, "PBEsol": 2.05}, "parts_of_PBEsol's_change_eV": {"initial_state": 2.19, "final_state": -0.14}}, {"atom": "Si185", "which": "2.7 Å from the defect's centre", "place": "4.5 Å into the amorphous SiO₂ from interface 1", "bonds_angstrom": {"O194": 1.587, "O224": 1.595, "O237": 1.609, "O209": 1.8}, "iao_charge": 1.85, "Si 2p shift, eV": {"HSE06": 1.52, "r²SCAN": 1.45, "PBEsol": 1.39}, "parts_of_PBEsol's_shift_eV": {"initial_state": 1.64, "final_state": -0.25}, "change_eV": {"HSE06": 1.6, "r²SCAN": 1.55, "PBEsol": 1.47}, "parts_of_PBEsol's_change_eV": {"initial_state": 1.69, "final_state": -0.22}}, {"atom": "O209", "which": "1.7 Å from the defect's centre", "place": "4.4 Å into the amorphous SiO₂ from interface 1", "bonds_angstrom": {"Si162": 1.746, "Si185": 1.8, "Si182": 1.872}, "bond_angles_degrees": [85, 124, 142], "iao_charge": -0.84, "O 1s shift, eV": {"HSE06": 4.66, "r²SCAN": 4.69, "PBEsol": 4.48}, "parts_of_PBEsol's_shift_eV": {"initial_state": 3.27, "final_state": 1.21}, "change_eV": {"HSE06": 3.01, "r²SCAN": 2.97, "PBEsol": 2.84}, "parts_of_PBEsol's_change_eV": {"initial_state": 3.33, "final_state": -0.49}}], "near_atoms_angstrom": {"Si182": [-0.75, -0.84, -1.11], "O209": [0.95, -0.1, -1.36], "O148": [-0.79, -1.96, -0.01], "O211": [-1.88, 0.22, -0.98], "O224": [2.12, 1.45, 0.36], "Si185": [1.87, 1.44, -1.22], "O226": [-1.05, 2.64, -0.55], "O210": [-0.56, -1.45, -2.59], "Si162": [1.03, -1.16, -2.75], "O194": [1.01, 2.61, -1.87], "Si173": [-1.1, -2.91, 1.29], "O221": [-1.7, -1.93, 2.39], "O202": [2.05, -2.88, -0.17], "Si172": [-3.47, 0.56, -0.86], "Si181": [-0.54, 2.97, -2.04], "O217": [-2.29, 2.27, 1.75], "Si155": [-2.39, 2.94, 0.3]}, "PBEsol's initial-state changes of the near atoms' lines, with no hole, eV": {"Si182 2p": 2.19, "O209 1s": 3.33, "O148 1s": 1.47, "O211 1s": 1.52, "O224 1s": 1.18, "Si185 2p": 1.69, "O226 1s": 0.76, "O210 1s": 1.55, "Si162 2p": 1.78, "O194 1s": 0.86, "Si173 2p": 0.98, "O221 1s": 0.75, "O202 1s": 0.79, "Si172 2p": 1.0, "Si181 2p": 0.58, "O217 1s": 0.66, "Si155 2p": 0.76}}, {"charge": "0", "net_spin_moment_mu_B": 0, "Fermi levels at which our DFT code's HSE06 has it lowest of the charges that stayed at the defect, in eV over the valence edge of orthorhombic Hf₀.₅Zr₀.₅O₂ where that layer comes nearest, in a gap of 5.57 eV": [3.01, 5.57], "place": "5.7 Å into the amorphous SiO₂ from interface 1", "new_bonds_angstrom": {"Si182–Si185": 2.38}, "atoms_with_a_hole": [{"atom": "Si182", "which": "1.4 Å from the defect's centre", "place": "4.9 Å into the amorphous SiO₂ from interface 1", "bonds_angstrom": {"O211": 1.602, "O148": 1.612, "O210": 1.63, "Si185": 2.383}, "iao_charge": 1.38, "Si 2p shift, eV": {"HSE06": -0.98, "r²SCAN": -1.04, "PBEsol": -0.94}, "parts_of_PBEsol's_shift_eV": {"initial_state": -0.5, "final_state": -0.44}, "change_eV": {"HSE06": -0.78, "r²SCAN": -0.83, "PBEsol": -0.73}, "parts_of_PBEsol's_change_eV": {"initial_state": -0.31, "final_state": -0.42}, "size_check_eV": -0.01}, {"atom": "Si185", "which": "1.4 Å from the defect's centre", "place": "5.1 Å into the amorphous SiO₂ from interface 1", "bonds_angstrom": {"O224": 1.61, "O209": 1.638, "O194": 1.647, "Si182": 2.383}, "iao_charge": 1.39, "Si 2p shift, eV": {"HSE06": -0.87, "r²SCAN": -0.94, "PBEsol": -0.83}, "parts_of_PBEsol's_shift_eV": {"initial_state": -0.36, "final_state": -0.47}, "change_eV": {"HSE06": -0.79, "r²SCAN": -0.84, "PBEsol": -0.74}, "parts_of_PBEsol's_change_eV": {"initial_state": -0.31, "final_state": -0.43}, "size_check_eV": 0.0}, {"atom": "O209", "which": "2.5 Å from the defect's centre", "place": "4.4 Å into the amorphous SiO₂ from interface 1", "bonds_angstrom": {"Si162": 1.622, "Si185": 1.638}, "bond_angles_degrees": [114], "iao_charge": -0.92, "O 1s shift, eV": {"HSE06": 1.29, "r²SCAN": 1.35, "PBEsol": 1.3}, "parts_of_PBEsol's_shift_eV": {"initial_state": -0.15, "final_state": 1.45}, "change_eV": {"HSE06": -0.36, "r²SCAN": -0.37, "PBEsol": -0.34}, "parts_of_PBEsol's_change_eV": {"initial_state": -0.09, "final_state": -0.25}, "size_check_eV": -0.01}], "near_atoms_angstrom": {"Si182": [-0.79, -0.77, -0.82], "Si185": [1.13, 0.62, -0.63], "O224": [1.82, 1.09, 0.75], "O148": [-1.19, -2.0, 0.15], "O211": [-2.14, 0.0, -1.21], "O209": [2.09, -0.48, -1.37], "O210": [-0.23, -1.48, -2.17], "O226": [-1.06, 2.44, -0.52], "O194": [1.04, 1.89, -1.68], "Si162": [1.34, -1.33, -2.53], "Si181": [-0.35, 2.66, -1.96], "O217": [-2.3, 1.98, 1.77], "Si173": [-1.18, -3.07, 1.34], "Si155": [-2.37, 2.73, 0.35], "Si156": [2.51, 2.19, 1.68], "Si172": [-3.63, 0.47, -0.88], "O202": [2.2, -3.07, -0.19]}, "PBEsol's initial-state changes of the near atoms' lines, with no hole, eV": {"Si182 2p": -0.31, "Si185 2p": -0.31, "O224 1s": 0.03, "O148 1s": -0.07, "O211 1s": -0.06, "O209 1s": -0.09, "O210 1s": -0.18, "O226 1s": 0.16, "O194 1s": -0.09, "Si162 2p": -0.13, "Si181 2p": 0.02, "O217 1s": 0.08, "Si173 2p": -0.01, "Si155 2p": 0.11, "Si156 2p": 0.04, "Si172 2p": 0.03, "O202 1s": 0.0}}], "agreement_of_the_functionals_on_the_changes": {"margin": 0.1, "all methods": {"on_each_atom's_sign": {"agree": 6, "disagree": 0}, "on_each_pair's_order": {"agree": 14, "disagree": 0, "too_close_to_tell": 1}}, "r²SCAN against HSE06": {"on_each_atom's_sign": {"agree": 6, "disagree": 0}, "on_each_pair's_order": {"agree": 14, "disagree": 0, "too_close_to_tell": 1}, "mean_difference": -0.0433, "mean_absolute_difference_as_percent_of_the_mean_size": 3.0, "mean_absolute_difference_in_changes_between_atoms_as_percent_of_their_mean_size": 0.9}, "PBEsol against HSE06": {"on_each_atom's_sign": {"agree": 6, "disagree": 0}, "on_each_pair's_order": {"agree": 14, "disagree": 0, "too_close_to_tell": 1}, "mean_difference": -0.0567, "mean_absolute_difference_as_percent_of_the_mean_size": 6.6, "mean_absolute_difference_in_changes_between_atoms_as_percent_of_their_mean_size": 6.3}}, "median minutes for one hole on 32 CPUs, with each functional starting from the last one's orbitals": {"PBEsol": 6.9, "r²SCAN": 7.2, "HSE06": 41.7}, "run_times": ["single points of the ground state in VASP, in PBEsol, then r²SCAN, then HSE06, 3 runs (260 to 261 atoms): 3,213 to 6,824 s each on 32 vCPUs (AMD EPYC, Intel Xeon).", "single points with a core hole in VASP, in PBEsol, then r²SCAN, then HSE06, 18 runs (260 to 261 atoms): 2,358 to 5,436 s each on 32 vCPUs (AMD EPYC, Intel Xeon)."]}